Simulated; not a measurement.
{"material": "amorphous SiO₂/largely crystalline HfO₂ with an oxide layer of 75% Li and 25% Dy", "family": "dipole layers between amorphous silica and largely crystalline hafnia", "design": {"dopant": "Li", "codopant": "Dy", "share": 25}, "added_cations_1e14_per_cm2": {"Dy": 1.81, "Li": 5.44}, "method": "Learned potentials made this structure. NEP89 quenched the two films, and PET-MAD relaxed them, and then, with every mass set to 25 u, melted the middle of the stack at 5000 K, held it at 3200 K for 4.5 ps, cooled it to 1400 K in 9 ps and then to 100 K, and relaxed it. r²SCAN in our DFT code at 500 eV (PAW, Γ point, dipole correction) then relaxed it for up to 12 steps, towards 0.12 eV/Å. Atoms tagged 0 stayed where the potentials put them, and those tagged 2 moved as one body. The undoped stacks' and crystalline oxides' values were calculated beforehand in our DFT code, with the same PAW files. A threshold shift is the vacuum step of a blank, which is the same stack with a layer of HfO₂, less this stack's. The learned potential is poor for open 4f shells, so it melted Y in place of Dy, and only the DFT relaxation tells the two apart. There Dy is trivalent, with its 4f electrons held in the core, so their levels are left out of the gap.", "check_against_measurements": "This method missed its check: for six elements, differences between mean shifts were 0.32 V off, where 0.25 was allowed and predicting no change gives 0.44. That supports a large change's direction, and not its size. The other quantities are unchecked. Measured with Dy alone, in other stacks: about −0.25 V from a 1 nm cap, of which an unknown share reached the interface (Van Elshocht et al., Journal of Vacuum Science and Technology B 27, 209, 2009). No measured shift was compared for Li.", "limits": "There is no silicon channel, gate metal or fixed charge, and the layer was put at the interface by hand. The potentials have no explicit long-range electrostatics. PET-MAD's energies favour large dipoles more than r²SCAN's do, so it probably exaggerates differences between layers. The slab's free faces can set its gap. The melt's height is fixed by an assumed volume for each oxide, which the added thickness mostly repeats.", "note": "This is one small glass. Its step scatters from glass to glass by 0.6 to 1.2 V, depending on the layer, so only the mean of many is a prediction. A state's shares are as our DFT code divides it among the atoms, and another division would give other shares.", "caution": "Some of these results are doubtful; see the notes after them.", "zero_of_the_shifts": "The blank only adds HfO₂ to HfO₂, which should shift nothing, yet its vacuum step lies 0.26 ± 0.05 V from that of the stack with no layer, for an unknown cause. So the zero of these shifts is unsure by about that much, and those from the blank were mostly more negative than the measured ones.", "threshold_shift_of_all_cells_V": {"mean": -0.707, "standard_error": 0.075, "cells": 128, "mean_from_the_stack_with_no_layer": -0.443}, "r2SCAN": {"vacuum_step_hafnia_less_silica_eV": -0.109, "slab_gap_eV": 4.374, "highest_filled_state_shares": {"O": 0.96, "Si": 0.01, "Hf": 0.02, "Li": 0.0, "Dy": 0.0}, "lowest_empty_state_shares": {"O": 0.47, "Si": 0.06, "Hf": 0.47, "Li": 0.01, "Dy": 0.0}, "threshold_shift_V": -1.819, "largest_force_left_eV_per_angstrom": 0.078, "dopants": {"Dy": {"effective_coordination_number": 5.36, "oxygen_bond_angstrom": 2.242, "share_of_its_oxygens_on_Si": 0.73, "share_of_its_oxygens_on_Hf": 0.45}, "Li": {"effective_coordination_number": 3.21, "oxygen_bond_angstrom": 1.966, "share_of_its_oxygens_on_Si": 0.55, "share_of_its_oxygens_on_Hf": 0.45}}, "Si_O_Si_bridges": 41, "oxygens_on_one_Si": 14, "O_O_bonds": 0}, "structure_from_the_learned_potentials": {"cell_angstrom": [10.5, 10.5, 28.0], "elements": "O O O O Si O O Si Si Si O O Si O O O O Si Si O O O O O Si Si O Si O O O O O Si Si Si O Si Si Si Si O O O O O O Si O O O O O O O O O O Si Si Si O O Si O O Si O O O Si O O O O O Hf O O Hf O O O O Hf O O O O O O O Hf O Hf O Hf O O Hf O O Hf Hf Hf Hf O Hf Hf O O Hf O O Hf O O O O O O Hf Hf O Hf O O O O O Hf Hf Hf O O Hf O Hf O O Hf O O O O Li Li O O Li O Dy Li O O Li Dy Li", "tags": "10110100000110001001000101100101011111111000110110010101111011101001000121111222212212211111221112221112111221121212212121112112121222221221122211111111111111", "positions_angstrom": [[2.637, 6.417, 10.318], [8.428, 9.501, 7.469], [1.141, 2.388, 9.709], [3.553, 5.14, 12.452], [6.46, 1.243, 5.993], [7.739, 0.975, 10.285], [7.334, 5.438, 5.71], [0.918, 10.482, 6.507], [5.293, 10.36, 8.237], [8.407, 6.592, 6.168], [3.147, 2.494, 6.076], [8.844, 5.822, 12.419], [8.448, 9.956, 10.475], [2.041, 4.934, 6.046], [6.105, 4.55, 7.959], [6.341, 0.931, 7.585], [5.192, 0.103, 9.808], [0.314, 2.493, 8.32], [7.405, 8.448, 8.165], [1.733, 1.058, 12.338], [0.814, 1.424, 7.229], [8.409, 8.034, 5.338], [5.873, 8.886, 7.776], [4.269, 7.495, 14.276], [0.693, 5.272, 6.914], [4.936, 1.511, 10.62], [9.773, 10.074, 9.564], [3.574, 0.929, 6.121], [9.287, 2.164, 8.713], [5.497, 2.711, 9.594], [3.861, 0.274, 7.597], [5.493, 1.451, 12.088], [2.281, 0.068, 5.609], [0.704, 9.415, 9.305], [3.943, 6.032, 11.212], [6.508, 3.901, 15.09], [4.884, 5.215, 10.15], [1.144, 6.436, 9.755], [1.876, 1.29, 10.756], [8.137, 6.278, 13.869], [0.639, 3.349, 14.194], [7.872, 6.982, 7.66], [10.147, 10.115, 5.558], [5.003, 0.852, 5.323], [8.714, 9.434, 11.952], [0.611, 7.95, 9.961], [0.218, 3.897, 7.578], [9.003, 2.082, 10.394], [0.128, 1.837, 14.595], [9.927, 5.966, 6.143], [1.153, 6.205, 8.141], [4.779, 7.363, 11.653], [7.592, 0.254, 5.332], [10.499, 4.397, 15.238], [3.555, 4.084, 8.086], [8.727, 3.63, 10.836], [0.106, 3.837, 12.706], [6.813, 7.019, 13.243], [9.725, 4.669, 11.663], [6.264, 4.364, 6.328], [5.361, 7.822, 13.132], [1.819, 10.335, 10.01], [0.143, 5.423, 10.536], [4.898, 4.13, 9.0], [9.915, 1.38, 11.457], [6.743, 2.852, 5.878], [3.355, 4.049, 6.461], [5.768, 9.371, 13.149], [0.94, 9.397, 7.711], [4.732, 4.597, 5.772], [8.635, 9.6, 5.86], [7.565, 8.716, 9.77], [4.565, 9.608, 20.862], [6.203, 1.171, 18.202], [8.313, 0.536, 14.476], [5.105, 0.504, 15.259], [7.486, 2.696, 18.464], [7.334, 0.862, 22.622], [2.036, 9.606, 20.656], [0.794, 2.608, 22.244], [7.333, 7.864, 22.633], [9.04, 2.603, 16.993], [7.333, 4.357, 22.628], [4.89, 4.362, 22.67], [6.39, 0.713, 13.783], [4.89, 7.856, 22.673], [4.569, 2.61, 20.857], [8.061, 7.914, 19.057], [3.297, 0.758, 19.018], [8.66, 4.429, 18.954], [0.895, 4.113, 18.201], [6.11, 4.207, 18.948], [6.039, 2.609, 22.25], [9.812, 9.608, 20.865], [4.772, 4.456, 17.431], [8.516, 9.697, 16.981], [2.116, 2.491, 18.479], [4.892, 0.861, 22.673], [7.285, 6.117, 20.673], [6.037, 9.608, 22.254], [8.543, 6.254, 17.037], [2.996, 7.78, 18.914], [4.573, 0.596, 17.158], [0.788, 6.109, 22.246], [9.535, 0.808, 16.058], [2.075, 9.593, 18.392], [5.029, 4.575, 15.24], [3.451, 7.858, 21.142], [6.033, 6.109, 22.254], [6.613, 3.497, 16.677], [3.666, 2.545, 17.167], [8.698, 7.86, 21.155], [2.23, 3.486, 14.242], [7.283, 9.61, 20.669], [7.267, 6.046, 18.578], [4.568, 6.111, 20.854], [10.146, 4.362, 22.675], [0.034, 9.627, 15.337], [2.087, 7.862, 22.62], [3.381, 1.913, 10.643], [9.814, 6.112, 20.861], [9.81, 4.643, 17.052], [7.224, 9.755, 18.55], [0.887, 0.971, 17.928], [3.454, 4.36, 21.138], [0.539, 6.434, 17.075], [5.511, 9.312, 17.763], [2.04, 2.611, 20.656], [8.538, 0.867, 19.098], [2.087, 4.356, 22.613], [2.018, 5.988, 18.383], [3.456, 0.859, 21.139], [8.702, 4.361, 21.153], [10.147, 0.86, 22.673], [9.816, 2.612, 20.861], [0.792, 9.606, 22.246], [0.33, 8.793, 18.103], [8.704, 0.86, 21.15], [2.087, 0.857, 22.61], [3.171, 5.715, 16.817], [9.763, 8.031, 16.479], [2.038, 6.115, 20.66], [10.145, 7.857, 22.677], [7.289, 2.614, 20.667], [6.594, 2.688, 14.099], [7.177, 2.209, 8.681], [7.866, 7.69, 11.68], [9.095, 7.288, 14.652], [7.658, 4.991, 14.711], [3.985, 9.276, 15.011], [3.298, 4.386, 19.025], [10.3, 0.098, 13.152], [10.054, 10.342, 18.822], [5.619, 6.316, 17.588], [3.118, 9.689, 16.735], [4.476, 7.778, 17.505], [3.23, 5.461, 14.547], [3.09, 2.425, 12.952]]}, "structure_after_r2SCAN": {"cell_angstrom": [10.5, 10.5, 28.0], "elements": "O O O O Si O O Si Si Si O O Si O O O O Si Si O O O O O Si Si O Si O O O O O Si Si Si O Si Si Si Si O O O O O O Si O O O O O O O O O O Si Si Si O O Si O O Si O O O Si O O O O O Hf O O Hf O O O O Hf O O O O O O O Hf O Hf O Hf O O Hf O O Hf Hf Hf Hf O Hf Hf O O Hf O O Hf O O O O O O Hf Hf O Hf O O O O O Hf Hf Hf O O Hf O Hf O O Hf O O O O Li Li O O Li O Dy Li O O Li Dy Li", "tags": "10110100000110001001000101100101011111111000110110010101111011101001000121111222212212211111221112221112111221121212212121112112121222221221122211111111111111", "positions_angstrom": [[2.631, 6.498, 10.261], [8.428, 9.501, 7.469], [1.144, 2.389, 9.704], [3.536, 5.264, 12.398], [6.46, 1.243, 5.993], [7.714, 1.012, 10.233], [7.334, 5.438, 5.71], [0.918, 10.482, 6.507], [5.293, 10.36, 8.237], [8.407, 6.592, 6.168], [3.147, 2.494, 6.076], [8.748, 5.918, 12.33], [8.436, 10.011, 10.458], [2.041, 4.934, 6.046], [6.105, 4.55, 7.959], [6.341, 0.931, 7.585], [5.182, 0.098, 9.805], [0.314, 2.493, 8.32], [7.405, 8.448, 8.165], [1.674, 1.084, 12.35], [0.814, 1.424, 7.229], [8.409, 8.034, 5.338], [5.873, 8.886, 7.776], [4.146, 7.64, 14.15], [0.693, 5.272, 6.914], [4.926, 1.513, 10.605], [9.763, 10.121, 9.551], [3.574, 0.929, 6.121], [9.287, 2.164, 8.713], [5.469, 2.705, 9.565], [3.861, 0.274, 7.597], [5.559, 1.507, 12.031], [2.281, 0.068, 5.609], [0.684, 9.438, 9.306], [3.943, 6.12, 11.146], [6.377, 4.057, 14.993], [4.878, 5.249, 10.119], [1.124, 6.47, 9.744], [1.856, 1.292, 10.77], [8.058, 6.393, 13.792], [0.561, 3.477, 14.159], [7.872, 6.982, 7.66], [10.147, 10.115, 5.558], [5.003, 0.852, 5.323], [8.677, 9.487, 11.937], [0.553, 7.969, 9.938], [0.218, 3.897, 7.578], [8.965, 2.136, 10.385], [0.084, 1.973, 14.607], [9.927, 5.966, 6.143], [1.153, 6.205, 8.141], [4.767, 7.472, 11.55], [7.592, 0.254, 5.332], [10.453, 4.565, 15.182], [3.555, 4.084, 8.086], [8.665, 3.699, 10.764], [-0.029, 3.908, 12.683], [6.726, 7.124, 13.186], [9.634, 4.744, 11.614], [6.264, 4.364, 6.328], [5.291, 7.95, 13.051], [1.804, 10.336, 10.023], [0.126, 5.461, 10.527], [4.898, 4.13, 9.0], [9.852, 1.45, 11.466], [6.743, 2.852, 5.878], [3.355, 4.049, 6.461], [5.714, 9.491, 13.122], [0.94, 9.397, 7.711], [4.732, 4.597, 5.772], [8.635, 9.6, 5.86], [7.577, 8.736, 9.762], [4.376, 9.812, 20.737], [6.026, 1.361, 18.112], [8.291, 0.704, 14.411], [5.013, 0.678, 15.172], [7.323, 2.883, 18.35], [7.145, 1.066, 22.497], [1.847, 9.81, 20.531], [0.605, 2.812, 22.12], [7.144, 8.068, 22.509], [8.888, 2.81, 16.893], [7.144, 4.561, 22.503], [4.701, 4.566, 22.546], [6.385, 0.836, 13.76], [4.701, 8.06, 22.548], [4.38, 2.814, 20.732], [7.902, 8.113, 18.922], [3.082, 0.956, 18.885], [8.484, 4.63, 18.835], [0.72, 4.305, 18.106], [5.935, 4.407, 18.834], [5.85, 2.813, 22.126], [9.623, 9.812, 20.74], [4.617, 4.645, 17.318], [8.37, 9.894, 16.876], [1.952, 2.698, 18.35], [4.703, 1.065, 22.548], [7.096, 6.321, 20.548], [5.848, 9.812, 22.129], [8.356, 6.436, 16.914], [2.839, 7.973, 18.781], [4.414, 0.794, 17.038], [0.599, 6.313, 22.122], [9.543, 1.004, 16.116], [1.932, 9.76, 18.259], [4.91, 4.764, 15.123], [3.262, 8.062, 21.017], [5.844, 6.313, 22.129], [6.452, 3.668, 16.582], [3.489, 2.739, 17.043], [8.509, 8.064, 21.03], [2.151, 3.613, 14.148], [7.094, 9.814, 20.544], [7.09, 6.246, 18.456], [4.379, 6.315, 20.729], [9.957, 4.566, 22.55], [-0.057, 9.752, 15.311], [1.898, 8.066, 22.495], [3.37, 1.89, 10.666], [9.625, 6.316, 20.736], [9.642, 4.835, 16.949], [7.056, 9.955, 18.424], [0.673, 1.18, 17.721], [3.265, 4.564, 21.014], [0.353, 6.628, 17.02], [5.345, 9.504, 17.642], [1.851, 2.815, 20.531], [8.394, 1.065, 18.964], [1.898, 4.56, 22.488], [1.857, 6.169, 18.27], [3.266, 1.063, 21.014], [8.512, 4.565, 21.029], [9.958, 1.064, 22.549], [9.627, 2.816, 20.736], [0.603, 9.81, 22.121], [0.173, 8.992, 18.025], [8.515, 1.064, 21.026], [1.898, 1.061, 22.485], [3.0, 5.895, 16.7], [9.589, 8.211, 16.412], [1.848, 6.319, 20.535], [9.956, 8.061, 22.553], [7.1, 2.818, 20.542], [6.465, 2.826, 14.029], [7.162, 2.225, 8.673], [7.816, 7.761, 11.604], [9.034, 7.405, 14.548], [7.582, 5.1, 14.636], [3.912, 9.458, 14.878], [3.127, 4.564, 18.9], [10.184, 0.172, 13.204], [9.907, 10.487, 18.814], [5.447, 6.51, 17.463], [2.96, 9.891, 16.593], [4.32, 7.972, 17.377], [3.092, 5.626, 14.45], [2.992, 2.391, 13.027]]}, "notes_on_the_results": {"known_limit": "Where our DFT code holds a lanthanide's 4f shell in the core, it uses pslibrary's PAW files with an added f projector. That projector was set by agreement with VASP, so a repeat in VASP isn't wholly independent. "}, "run_times": ["melt and quench of 2 cells with the learned potential PET-MAD, 64 runs (158 atoms): 2,567 to 4,824 s each on 4 vCPUs (AMD EPYC, Intel Xeon).", "r²SCAN relaxation in our DFT code, 128 runs (158 atoms): 110 to 700 s each on 16 vCPUs (AMD EPYC, Intel Xeon).", "HSE06 single point in our DFT code, 4 runs (158 atoms): 462 to 659 s each on 16 vCPUs (AMD EPYC)."]}